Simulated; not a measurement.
{"formula": "V3As", "space_group": "Pm-3n", "property": "surface energy and work function", "of": {"face": "(1 0 0)", "terminations": ["V2As, with V at 1.18 Å beneath it as cut", "V, with V2As at 1.18 Å beneath it as cut"]}, "method": {"name": "r²SCAN on a slab", "program": "dft", "known_error": "In our r²SCAN tests, work functions were 0.2 eV too low on average and up to 0.7 (37 faces of 16 crystals), and five elements' mean surface energies within 21% of measurement; compounds' are untested."}, "notes": ["The surface stress is rough: in our test on one face of a metal, it went from 0.8 to 1.9 N/m with the mesh and the thickness.", "The cut breaks 40.7 V–V (2.35 to 2.88 Å) and 27.1 V–As (2.63 Å) bonds per nm², for the two new faces together.", "The slab's two sides differ, so its energy and stress are their means, and any pair of numbers is in the order of the terminations.", "The slab is bare and stoichiometric. A learned potential (PET-OMat) chose its cut and starting positions, from which r²SCAN relaxed it, with its middle held. A reconstruction may have been missed, and no other thickness was tried."], "structure": {"cell": {"a": 4.704}, "sites": [["V", "6c", 0.25, 0, 0.5], ["As", "2a", 0, 0, 0]], "relaxed_in": "r²SCAN", "starting_structure": "a calculated one from the Materials Project", "slab": {"atoms": 24, "thickness_A": 14.1, "surface_cell": {"a": 4.7, "b": 4.7, "gamma": 90.0}}}, "values": {"mean_surface_energy_J_per_m2": 2.55, "work_function_eV": [3.98, 3.67], "mean_tensile_surface_stress_averaged_over_directions_N_per_m": 2.5, "outer_atoms_move_out_from_slab_middle_A": [{"V": -0.17, "As": 0.05}, {"V": -0.09}]}, "ground_state": {"method": "r²SCAN", "program": "dft", "energy_above_hull_meV_per_atom": 0, "magnetic_order": "none"}, "notes_on_the_results": {"notes": ["Another cut of this face gives 2.52 J/m²."]}, "run_times": {"this_property": ["The learned potential PET-OMat, first guess at the structure, which DFT may not use (8 atoms): 10 s on 4 vCPUs (AMD EPYC).", "The learned potential PET-OMat, screening and relaxations of candidate slabs, 3 runs (at most 112 atoms): from 38 s (1 face) to 2.5 min (8 faces) on 16 vCPUs, summing to 4.0 min.", "r²SCAN relaxation in a fixed cell, 5 runs (cell with vacuum): from 53 s (24 atoms, 64 k-points, 8 steps) to 2.0 min (64 atoms, 24 k-points, 5 steps) on 16 vCPUs (AMD EPYC), summing to 6.3 min.", "r²SCAN single point, 7 runs: from 11 s (16 atoms, 1,134 k-points) to 2.1 min (64 atoms, 60 k-points, cell with vacuum) on 16 vCPUs (AMD EPYC), summing to 6.5 min.", "r²SCAN single point, 3 runs (8 atoms): from 32 s (2,016 k-points) to 2.7 min (2,142 k-points) on 4 vCPUs (AMD EPYC), summing to 4.9 min.", "Together these used 4.8 vCPU-hours.", "These runs were for 5 cuts of its faces together."]}}